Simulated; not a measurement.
{"formula": "V5Ru4Pt", "space_group": "P4/mmm", "property": "relaxed structure and formation energy", "method": {"name": "r²SCAN", "program": "dft", "known_error": "On magnetic metals in our tests, it missed measured formation enthalpies by 0.08 eV per atom and volumes by 2% on average. Its competing phases and elements may have used any of our builds. Put on one zero, their energies agreed within 0.13 meV per atom in nine of ten, but about one magnetic run in fifty ended in another state."}, "notes": ["A learned potential took the relaxation's first steps, and DFT finished it. No distortion of lower symmetry was looked for, except any that an order of spins or orbitals brings, so the crystal may be unstable against one.", "The values with spin–orbit coupling rest on a further run, with no atom moved and the spins started along c. All the others leave it out.", "The hull is built from a list of measured and predicted phases of these elements, in the same method. Most of those were relaxed by a learned potential and then loosely by DFT, which in a few left the potential's cell as it was.", "In our tests the cohesive energies of 22 transition metals missed by 0.4 eV per atom on average, and a compound carries its elements' errors in proportion.", "The states at the Fermi level are averaged over about 0.1 eV.", "A label such as V1 counts that element's sites, in the structure's order.", "The formation energy is relative to bcc V, hcp Ru and fcc Pt.", "Our list of phases has no other structure of this formula, so none was compared.", "r²SCAN can give a metal moments that are too large, or that the real one lacks, and can choose the wrong order."], "caution": "Some of these results are doubtful; see the notes after them.", "values": {"formation_energy_eV_per_atom": -0.321, "energy_above_hull_meV_per_atom": 77, "cohesive_energy_eV_per_atom": 5.74, "band_gap_eV": 0.0, "states_at_fermi_level_per_eV_per_atom": 0.86, "unenhanced_sommerfeld_coefficient_mJ_per_K2_per_mol_of_atoms": 2.02, "density_g_per_cm3": 10.28, "volume_Å3_per_atom": 13.79, "magnetic_order": "ferrimagnetic", "kind_of_order_is_decided_in_this_method": false, "net_moment_μB_per_formula_unit": 0.96, "formation_energy_with_spin_orbit_eV_per_atom": -0.318, "band_gap_with_spin_orbit_eV": 0.0, "states_at_fermi_level_with_spin_orbit_per_eV_per_atom": 0.86, "dimensions_of_bonding": 3, "is_polar": false, "nearest_neighbours_Å": {"V–Ru": 2.49, "V–Pt": 2.75}, "neighbours": {"V1": "8 Ru at 2.58 Å and 6 V (4 at 2.90 and 2 at 3.14 Å)", "V2": "8 Ru (4 at 2.49 and 4 at 2.59 Å) and 6 V (4 at 2.90, 1 at 3.14 and 1 at 3.20 Å)", "V3": "4 Ru at 2.73 Å, 4 Pt at 2.75 Å and 5 V (4 at 2.90 and 1 at 3.20 Å)", "Ru1": "8 V (4 at 2.58 and 4 at 2.59 Å) and 6 Ru (4 at 2.90, 1 at 2.99 and 1 at 3.11 Å)", "Ru2": "8 V (4 at 2.49 and 4 at 2.73 Å) and 5 Ru (4 at 2.90 and 1 at 2.99 Å)", "Pt": "8 V at 2.75 Å and 4 Pt at 2.90 Å [cuboctahedron]"}, "shortest_distances_of_other_pairs_Å": {"Ru–Pt": 3.63}, "lowest_mixture_of_other_formulas": [{"formula": "V5Ru3", "space_group": "Cmmm", "share_of_atoms": 0.4, "formation_energy_eV_per_atom": -0.367, "structure_is_from": "Alexandria"}, {"formula": "V3Ru5", "space_group": "Pbam", "share_of_atoms": 0.4, "formation_energy_eV_per_atom": -0.29, "structure_is_by_analogy": true}, {"formula": "VPt", "space_group": "Pmma", "share_of_atoms": 0.2, "formation_energy_eV_per_atom": -0.678, "structure_is_from": "the Materials Project"}], "energy_above_that_mixture_meV_per_atom": 77}, "structure": {"cell": {"a": 2.903, "c": 16.363}, "sites": [["V", "1a", 0, 0, 0], ["V", "2g", 0, 0, 0.1921], ["V", "2g", 0, 0, 0.3878], ["Ru", "2h", 0.5, 0.5, 0.0951], ["Ru", "2h", 0.5, 0.5, 0.278], ["Pt", "1d", 0.5, 0.5, 0.5]], "relaxed_in": "r²SCAN", "before_relaxation": {"source": "a calculated one from the Alexandria database", "space_group": "P4/mmm", "cell": {"a": 2.894, "c": 16.633}, "sites": [["V", "1a", 0, 0, 0], ["V", "2g", 0, 0, 0.1925], ["V", "2g", 0, 0, 0.3874], ["Ru", "2h", 0.5, 0.5, 0.0951], ["Ru", "2h", 0.5, 0.5, 0.2823], ["Pt", "1d", 0.5, 0.5, 0.5]]}}, "notes_on_the_results": {"notes": ["The magnetic order is undecided, since the runs disagree on how the lowest states rank.", "Against the structure on which the magnetic orders were first compared, the lowest one's relaxation shifts atoms by up to 0.13 Å."]}, "run_times": {"relaxation_and_ground_state": ["The learned potential PET-OMat, first guess at the structure, which DFT may not use (10 atoms): 11 s on 4 vCPUs (AMD EPYC).", "r²SCAN single point (10 atoms, 64 k-points, spin-polarised): 2.5 min on 4 vCPUs (AMD EPYC).", "r²SCAN single point, 14 runs (20 atoms, 144 k-points, spin-polarised, light settings): 19 s to 4.6 min each on 16 vCPUs, summing to 13 min.", "r²SCAN relaxation, 3 runs (spin-polarised): from 15 s (10 atoms, 324 k-points, 5 steps) to 70 s (20 atoms, 162 k-points, 8 steps) on 16 vCPUs, summing to 2.3 min.", "r²SCAN single point, 11 runs (10 atoms): from 11 s (288 k-points, light settings) to 43 s (288 k-points, spin-polarised, light settings) on 4 vCPUs (AMD EPYC), summing to 4.4 min.", "r²SCAN single point, 9 runs (spin-polarised): from 11 s to 44 s (both of those: 20 atoms, 144 k-points, light settings) on 16 vCPUs, summing to 3.2 min.", "r²SCAN single point with band energies (20 atoms, 324 k-points, bands at 103 k-points, spin-polarised): 57 s on 16 vCPUs (Intel Xeon).", "r²SCAN single point with density of states (20 atoms, 98 k-points, 784-point k-mesh for the density of states, spin-polarised): 25 s on 16 vCPUs (AMD EPYC).", "r²SCAN+SOC single point with density of states (20 atoms, 98 k-points, 784-point k-mesh for the density of states): 1.8 min on 16 vCPUs (Intel Xeon).", "Together these used 6.2 vCPU-hours."]}}